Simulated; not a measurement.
{"formula": "BaCu3Zn2", "space_group": "Cmcm", "property": "optical response and colour of a metal", "method": {"name": "r²SCAN", "program": "dft", "known_error": "In our tests on 21 metals, its reflectance near 633 nm missed the measured one by 4 percentage points in the median, but by 19 to 28 in copper, TiN and AuAl₂, and in an earlier test by 38 in VN."}, "notes": ["The spectrum is that of independent particles, without local fields or spin–orbit coupling. The free electrons' damping isn't calculated, but taken as 0.1 eV. The transitions between bands are smeared by 0.1 eV, and their lifetimes, which would smooth peaks and dips, are left out.", "A reflectance is a flat surface's at normal incidence, and the colour is that of its mirror reflection in daylight. They and ε are means over polarisations. The film is free-standing and has that mean ε, and the sunlight is AM1.5G. The sphere is far smaller than the wavelength, and a value for a range is a mean over photon energy.", "r²SCAN puts the filled d bands of Cu too high, so any transitions from them begin too low, in a true metal by some tenths of an eV.", "The lowest plasmon is taken as the first energy at which ε₁ rises through zero with an ε₂ under 2, or under 5 if that zero is sharp. The strongest peak of energy loss can lie far higher. Over 8 eV ε₁ often grazes zero, so the plasmon can be many eV wide, and another zero could have counted. Its energy hasn't been tested against measurement."], "values": {"unscreened_plasma_energy_of_free_electrons_eV": 3.75, "least_unscreened_plasma_energy_over_polarisations_eV": 2.95, "polarisation_of_plasmon_and_onset": "along c", "lowest_plasmon_eV": 10.19, "interband_onset_eV": null, "reflectance_percent": {"450 nm": 57, "550 nm": 67, "633 nm": 68, "650 nm": 69}, "permittivity_at_633_nm": {"ε1": -12, "ε2": 16}, "interband_ε2": {"0.5 eV": 78, "0.75 eV": 68, "1 eV": 44, "1.25 eV": 36, "1.5 eV": 28, "2 eV": 15, "3 eV": 7.8, "5 eV": 4.0}, "plasmonic_quality_−ε1/ε2_at_633_nm": 0.76, "colour_CIELAB": {"L*": 85, "a*": -2, "b*": 8, "C*": 8}, "sunlight_absorbed_by_an_opaque_piece_percent": 32, "daylight_through_a_10_nm_film_percent": 29, "width_of_hyperbolic_range_eV": 0.0, "absorption_of_a_small_sphere_in_water_um2_per_um3": {"400 to 700 nm": 24, "700 to 1350 nm": 4.1}, "mean_interband_ε2_from_800_to_2500_nm": 49}, "structure": {"cell": {"a": 10.361, "b": 8.176, "c": 5.155}, "sites": [["Ba", "4c", 0, 0.1743, 0.25], ["Cu", "4c", 0, 0.5783, 0.25], ["Cu", "8g", 0.1976, 0.7643, 0.25], ["Zn", "8e", 0.2963, 0, 0]], "relaxed_in": "r²SCAN", "starting_structure": "a calculated one from the Alexandria database"}, "ground_state": {"method": "r²SCAN", "program": "dft", "energy_above_hull_meV_per_atom": 3, "magnetic_order": "none"}, "notes_on_the_results": {"notes": ["The free electrons' plasma energy is 3.75 eV (2.9 along a, 4.0 along b and 4.2 along c). The plasmon is given for light polarised along c, where the crystal conducts best. With the transitions between bands, the lowest plasmon lies at 10.19 eV, where that polarisation's ε₁ rises through zero and ε₂, with the free electrons' part, is 1.2.", "For light polarised along c, the ε₂ of the transitions between bands is already over 1 at 0.3 eV, the lowest energy that is looked at, so no onset is given. A clear window, in which it stays under 1 just above the plasmon, is looked for only where the plasmon lies under 5 eV.", "At 633 nm, by axis, ε is −6.4 + 18i along a, −14 + 14i along b and −16 + 15i along c. Depending on the polarisation, it reflects 60% along a, 71% along b and 73% along c, a contrast of 13 points.", "The absorption of a small sphere of it in water has no strong, clear peak between 0.5 and 5 eV, but rises to 129 μm² per μm³ by 5 eV. The sphere's plasmon needs ε₁ near −3.5 and a small ε₂.", "From 0.46 eV to 0.79 eV, ε₁ is negative for one polarisation and positive for another. But to count as hyperbolic it has to be larger in size than ε₂ in both, and no such range is 0.05 eV wide. Within that stretch it comes nearest at 0.63 eV, where ε is 23 + 64i along a, −48 + 84i along b and −26 + 99i along c."]}, "run_times": {"this_property": ["r²SCAN single point with independent-particle optics (12 atoms, 288 k-points, 144-point k-mesh for the optics, 167 bands, k·p interpolation between the k-points): 2.0 min on 4 vCPUs (AMD EPYC)."]}}